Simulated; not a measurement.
{"formula": "C11H9ClO4", "space_group": "P2_1", "property": "electric field gradients and quadrupole couplings", "method": {"name": "r²SCAN+rVV10", "program": "dft", "known_error": "In our tests on 74 crystals, 83 quadrupole couplings of various elements lay typically 10% from the measured ones, and within 25% four times in five, though small ones can be far off."}, "notes": ["The gradients are for atoms at rest. Vzz is the tensor's principal value of largest size. A coupling is the size of eQVzz/h, for the isotope's tabulated quadrupole moment Q (Stone, IAEA, INDC(NDS)-0833, 2021). A site's number counts its element's sites in the structure's order.", "Our tests had no ²H. Where water or a CH₃, NH₃ or NH₄ group turns, a measured coupling is an average, and can be far smaller.", "The remaining notes are on the crystal's structure and ground state.", "In a crystal of molecules, the gap in r²SCAN+rVV10 was typically 35 to 45% narrower than by G₀W₀ in our tests."], "caution": "Some of these results are doubtful; see the notes after them.", "structure": {"cell": {"a": 3.7, "b": 11.009, "c": 11.633, "beta": 94.69}, "sites": [["C", "2a", 0.0393, 0, 0.1014], ["C", "2a", 0.0576, 0.3999, 0.8373], ["C", "2a", 0.0823, 0.5027, 0.0149], ["C", "2a", 0.1479, 0.263, 0.7003], ["C", "2a", 0.2613, 0.3056, 0.8891], ["C", "2a", 0.2857, 0.408, 0.0696], ["C", "2a", 0.3389, 0.9043, 0.6085], ["C", "2a", 0.4023, 0.0627, 0.4765], ["C", "2a", 0.3749, 0.3048, 0.0041], ["C", "2a", 0.4222, 0.8609, 0.7276], ["C", "2a", 0.3948, 0.4281, 0.1898], ["H", "2a", 0.0572, 0.6975, 0.3322], ["H", "2a", 0.0132, 0.5799, 0.0666], ["H", "2a", 0.1134, 0.0697, 0.4514], ["H", "2a", 0.2046, 0.0719, 0.1413], ["H", "2a", 0.3497, 0.2789, 0.6386], ["H", "2a", 0.3164, 0.5164, 0.2207], ["H", "2a", 0.5263, 0.0017, 0.4173], ["H", "2a", 0.463, 0.731, 0.9586], ["H", "2a", 0.5292, 0.1517, 0.4774], ["O", "2a", 0.024, 0.8764, 0.276], ["O", "2a", 0.1766, 0.8455, 0.5323], ["O", "2a", 0.3228, 0.2198, 0.8077], ["O", "2a", 0.4625, 0.0174, 0.5928], ["Cl", "2a", 0.2646, 0.7157, 0.7494]], "relaxed_in": "r²SCAN+rVV10", "starting_structure": "a measured one from the Crystallography Open Database"}, "values": {"sites": {"C1": {"Vzz_1e21_V_per_m2": 2.0, "asymmetry": 0.37}, "C2": {"Vzz_1e21_V_per_m2": -3.6, "asymmetry": 0.32}, "C3": {"Vzz_1e21_V_per_m2": 2.79, "asymmetry": 0.09}, "C4": {"Vzz_1e21_V_per_m2": -4.83, "asymmetry": 1.0}, "C5": {"Vzz_1e21_V_per_m2": -3.45, "asymmetry": 0.6}, "C6": {"Vzz_1e21_V_per_m2": 1.87, "asymmetry": 0.46}, "C7": {"Vzz_1e21_V_per_m2": -3.07, "asymmetry": 0.89}, "C8": {"Vzz_1e21_V_per_m2": 5.17, "asymmetry": 0.08}, "C9": {"Vzz_1e21_V_per_m2": 1.93, "asymmetry": 0.38}, "C10": {"Vzz_1e21_V_per_m2": 3.4, "asymmetry": 0.4}, "C11": {"Vzz_1e21_V_per_m2": 3.32, "asymmetry": 0.16}, "H1": {"Vzz_1e21_V_per_m2": 2.62, "asymmetry": 0.06, "isotope": "2H", "quadrupole_coupling_size_MHz": 0.181, "highest_NQR_line_MHz": 0.138}, "H2": {"Vzz_1e21_V_per_m2": 2.86, "asymmetry": 0.09, "isotope": "2H", "quadrupole_coupling_size_MHz": 0.197, "highest_NQR_line_MHz": 0.152}, "H3": {"Vzz_1e21_V_per_m2": 2.79, "asymmetry": 0.1, "isotope": "2H", "quadrupole_coupling_size_MHz": 0.193, "highest_NQR_line_MHz": 0.149}, "H4": {"Vzz_1e21_V_per_m2": 2.87, "asymmetry": 0.07, "isotope": "2H", "quadrupole_coupling_size_MHz": 0.198, "highest_NQR_line_MHz": 0.152}, "H5": {"Vzz_1e21_V_per_m2": 2.6, "asymmetry": 0.06, "isotope": "2H", "quadrupole_coupling_size_MHz": 0.179, "highest_NQR_line_MHz": 0.137}, "H6": {"Vzz_1e21_V_per_m2": 2.8, "asymmetry": 0.09, "isotope": "2H", "quadrupole_coupling_size_MHz": 0.194, "highest_NQR_line_MHz": 0.15}, "H7": {"Vzz_1e21_V_per_m2": 2.75, "asymmetry": 0.09, "isotope": "2H", "quadrupole_coupling_size_MHz": 0.19, "highest_NQR_line_MHz": 0.147}, "H8": {"Vzz_1e21_V_per_m2": 2.9, "asymmetry": 0.07, "isotope": "2H", "quadrupole_coupling_size_MHz": 0.201, "highest_NQR_line_MHz": 0.154}, "H9": {"Vzz_1e21_V_per_m2": 2.7, "asymmetry": 0.1, "isotope": "2H", "quadrupole_coupling_size_MHz": 0.186, "highest_NQR_line_MHz": 0.144}, "O1": {"Vzz_1e21_V_per_m2": 16.6, "asymmetry": 0.84, "isotope": "17O", "quadrupole_coupling_size_MHz": 10.3, "highest_NQR_line_MHz": 2.8}, "O2": {"Vzz_1e21_V_per_m2": -15.0, "asymmetry": 0.05, "isotope": "17O", "quadrupole_coupling_size_MHz": 9.31, "highest_NQR_line_MHz": 2.79}, "O3": {"Vzz_1e21_V_per_m2": 17.1, "asymmetry": 0.93, "isotope": "17O", "quadrupole_coupling_size_MHz": 10.6, "highest_NQR_line_MHz": 2.83}, "O4": {"Vzz_1e21_V_per_m2": 15.9, "asymmetry": 0.45, "isotope": "17O", "quadrupole_coupling_size_MHz": 9.85, "highest_NQR_line_MHz": 2.85}, "Cl": {"Vzz_1e21_V_per_m2": 35.2, "asymmetry": 0.16, "Vzz_axis": "towards a neighbouring C", "isotope": "35Cl", "quadrupole_coupling_size_MHz": 69.4, "highest_NQR_line_MHz": 34.9}}}, "ground_state": {"method": "r²SCAN+rVV10", "program": "dft", "energy_above_hull_meV_per_atom": 302, "magnetic_order": "none"}, "notes_on_the_results": {"notes": ["By Löwdin's projections, Cl's p orbital along the axis of Vzz holds 1.27 electrons, and the two across it 1.93 each on average. These counts move charge from anions to cations, so they compare only between sites with like neighbours, and to about 0.03 electron. In our tests such counts followed large changes of a gradient, but not always those of about 10%.", "Where the asymmetry is near 1, Vzz's sign and axis say little.", "The remaining notes are on the crystal's structure and ground state.", "Its volume ends 8% smaller than in the measured structure from which it began. The calculation leaves out thermal and zero-point expansion."]}, "run_times": {"this_property": ["r²SCAN+rVV10 single point with electric field gradients (50 atoms, 90 k-points): 22 s on 16 vCPUs (AMD EPYC).", "r²SCAN+rVV10 single point (50 atoms, 90 k-points): 37 s on 16 vCPUs (AMD EPYC).", "Together these used 16 vCPU-minutes."]}}